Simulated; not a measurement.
{"formula": "TaPd3Au4", "space_group": "C2/m", "property": "electric field gradients and quadrupole couplings", "method": {"name": "r²SCAN", "program": "our DFT code", "known_error": "These runs use's own PAW data, which differ from the ground state's."}, "notes": ["The gradients are for atoms at rest. Vzz is the tensor's principal value of largest size. A coupling is the size of eQVzz/h, for the isotope's tabulated quadrupole moment Q (Stone, IAEA, INDC(NDS)-0833, 2021). A site's number counts its element's sites in the structure's order.", "Spin–orbit coupling is left out, which can move the gradients at and beside Ta and Au. In our tests it moved some heavy elements' by next to nothing, and Bi's in Bi₂Se₃ by over half."], "caution": "Some of these results are doubtful; see the notes after them.", "values": {"sites": {"Ta": {"Vzz_1e21_V_per_m2": 12.6, "asymmetry": 0.05, "isotope": "181Ta", "quadrupole_coupling_size_MHz": 965, "highest_NQR_line_MHz": 207}, "Pd1": {"Vzz_1e21_V_per_m2": 12.1, "asymmetry": 0.32, "isotope": "105Pd", "quadrupole_coupling_size_MHz": 193, "highest_NQR_line_MHz": 56.8}, "Pd2": {"Vzz_1e21_V_per_m2": 5.45, "asymmetry": 0.48, "isotope": "105Pd", "quadrupole_coupling_size_MHz": 86.9, "highest_NQR_line_MHz": 25.1}, "Au1": {"Vzz_1e21_V_per_m2": 8.76, "asymmetry": 0.29, "Vzz_axis": "along b (along its bonds to Pd and Ta)", "isotope": "197Au", "quadrupole_coupling_size_MHz": 116, "highest_NQR_line_MHz": 58.7}, "Au2": {"Vzz_1e21_V_per_m2": -6.92, "asymmetry": 0.65, "Vzz_axis": "at 90° to its shortest bond (to Au)", "isotope": "197Au", "quadrupole_coupling_size_MHz": 91.5, "highest_NQR_line_MHz": 48.9}}}, "structure": {"cell": {"a": 5.63, "b": 11.383, "c": 4.913, "beta": 123.94}, "sites": [["Ta", "2a", 0, 0, 0], ["Pd", "2b", 0, 0.5, 0], ["Pd", "4h", 0, 0.119, 0.5], ["Au", "4g", 0, 0.2461, 0], ["Au", "4h", 0, 0.3769, 0.5]], "relaxed_in": "r²SCAN", "starting_structure": "a calculated one from the Alexandria database"}, "ground_state": {"method": "r²SCAN", "program": "our DFT code", "energy_above_hull_meV_per_atom": 76, "magnetic_order": "none"}, "notes_on_the_results": {"notes": ["By Löwdin's projections in our DFT code, Au1's d orbitals hold 9.69 electrons, and dxy + dx²−y² − (dxz + dyz)/2 − dz² is +0.08, with z along the axis of Vzz; Au2's d orbitals hold 9.63 electrons, and dxy + dx²−y² − (dxz + dyz)/2 − dz² is −0.06, with z along the axis of Vzz. These counts move charge from anions to cations, so they compare only between sites with like neighbours, and to about 0.03 electron. A positive imbalance makes Vzz more positive, but uneven p orbitals, which aren't counted, often outweigh it.", "The gradient at Pd1 and Pd2 is what is left of large parts that cancel. In our repeats of gradients over 0.3 × 10²¹ V/m² that passed our other checks, our DFT code's and VASP's sizes differed by over a quarter at 3 of 36 sites of Pd.", "The gradient at Au1 and Au2 is less sure than the known error says. Those of linear gold(I) were 11 to 38% too small, and those of square-planar gold(III) up to 1.9 mm/s off, most of all where the measured one is near zero.", "At Ta, Pd1 and Pd2, a coarser mesh of k-points may change the gradient by up to a quarter, or by 0.04 × 10²¹ V/m² where it is small."]}, "run_times": {"this_property": ["Our DFT code, r²SCAN single point with electric field gradients (8 atoms, 3,240 k-points): 1.7 min on 16 vCPUs (Intel Xeon).", "Our DFT code, r²SCAN single point with electric field gradients on a coarser k-mesh as a check (8 atoms, 1,440 k-points): 2.1 min on 4 vCPUs (Intel Xeon).", "Our DFT code, r²SCAN single point (8 atoms, 720 k-points): 16 s on 16 vCPUs (AMD EPYC).", "Together these used 40 vCPU-minutes."]}}